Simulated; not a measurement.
{"formula": "KHSeO3", "space_group": "P-1", "property": "lattice thermal conductivity", "of": {"temperature_K": 600}, "method": {"name": "the phonons' Boltzmann equation with three-phonon, four-phonon and isotope scattering, and wave-like tunnelling between branches, on forces from r²SCAN", "program": "The DFT code, phono3py 4.13 and FourPhonon 1.3, with our own scripts for the force constants", "known_error": "In our tests near 300 K, some in PBEsol, crystals that were too anharmonic for this method or had imaginary modes came out at 0.3 to 4 times the measured value."}, "notes": ["The crystal is taken as perfectly ordered, and any mixing of its elements on one kind of site, as in a solid solution, would usually lower the conductivity, and greatly if their masses differ widely.", "An element's sites are numbered in the order in which the structure lists them.", "Wavevectors q are in the reciprocal axes of the conventional cell.", "The remaining notes are on the crystal's structure and ground state.", "The gap in r²SCAN is typically 20 to 30% too narrow, by our tests."], "caution": "Some of these results are doubtful; see the notes after them.", "structure": {"cell": {"a": 5.001, "b": 5.723, "c": 6.697, "alpha": 109.57, "beta": 107.19, "gamma": 91.27}, "sites": [["K", "2i", 0.1401, 0.3606, 0.2755], ["H", "2i", 0.2391, 0.8992, 0.4524], ["Se", "2i", 0.4439, 0.1764, 0.8251], ["O", "2i", 0.2226, 0.8471, 0.1795], ["O", "2i", 0.2625, 0.8876, 0.602], ["O", "2i", 0.3449, 0.3955, 0.7177]], "relaxed_in": "r²SCAN", "starting_structure": "a calculated one from the Materials Project"}, "values": {"conductivity_W_per_m_K": null}, "ground_state": {"method": "r²SCAN", "program": "dft", "energy_above_hull_meV_per_atom": 0, "magnetic_order": "none"}, "notes_on_the_results": {"notes": ["The conductivity isn't settled, since the calculation gives its phonons a mean width of 20.6% of their frequencies, counting none as over 100%, which is too wide for the method, whose limit is 8%. That width may be the method's error, since the crystal has stiff bonds, with phonons up to 3189 cm⁻¹, and where such bonds swing, as in a molecular ion, this method can overstate four-phonon scattering. Without four-phonon scattering, whose calculated rates are unsure once they are so high, the mean width would be 6.1%. The fitted force constants give no imaginary phonon.", "The solution itself came to 1.15 W/(m K), as a mean over directions. That and the figures below may be far off, and count as no values. In our tests, crystals that were too anharmonic mostly came out at 0.4 to 0.9 times their measured conductivities, but CuI at 4 times. The force constants were fitted to the forces in 142 randomly displaced supercells, with Born charges found by perturbation theory with r²SCAN.", "By direction, the solution came to 0.87 W/(m K) along a, 0.93 along b and 1.77 along c, and its principal values are 0.77, 0.89 and 1.81. The lowest lies 27° from the normal to a and c.", "The heat capacity is 2.48 MJ/(m³ K). In displacements as large as classical thermal motion's, the cubic forces are 30% of the harmonic ones. The strongest bonds set that figure, which says little of a loosely held atom. Over all the modes, most of which carry little heat, the phonons' widths are on average 20.6% of their frequencies, and would be 6.1% without four-phonon scattering. Four-phonon collisions make 32% of the scattering of those that carry the heat.", "Half of the heat is carried by phonons below 44 cm⁻¹, and nine tenths below 137, in a spectrum that reaches 3189 and whose widest gap runs from 1208 to 3077. Half is carried by free paths of over 2.9 nm, in modes that hold 1.0% of the heat capacity. Half is carried by phonons that are faster than 2.0 km/s, and half by those that live longer than 1.3 ps. These medians follow whichever modes still carry the heat, so more scattering can raise them. Those figures are of the mean over directions. In the worst one, half of the heat is carried by modes that hold 0.59% of the heat capacity, and the carriers' velocities have a median component that way of 1.5 km/s, and their lifetimes a median of 1.4 ps. In the best, those are 0.51%, 1.6 km/s and 1.5 ps.", "By frequency, in steps of 50 cm⁻¹ from zero, the shares of the heat are 57, 28, 6, 1, 2, 0, 0 and 1%, with 5% above 400. By branch, counted from the lowest at each wavevector, the first 6 carry 23, 29, 27, 3, 3 and 1%, and the other 30 together 15%.", "These are the 8 modes with the largest shares of the heat on this mesh of 693 wavevectors, each with its number of equivalent wavevectors, its frequency, speed and lifetime, and their joint share: branch 3 at q = (0, 1/9, −1/7), ×2, 34 cm⁻¹, 3.9 km/s, 3.9 ps, 2.4%; branch 3 at q = (1/11, 0, 0), ×2, 22 cm⁻¹, 3.6 km/s, 5.2 ps, 2.3%; branch 3 at q = (0, 1/9, 0), ×2, 27 cm⁻¹, 3.9 km/s, 3.5 ps, 2.0%; branch 2 at q = (0, 0, 1/7), ×2, 19 cm⁻¹, 2.3 km/s, 8.6 ps, 1.9%; branch 3 at q = (1/11, 0, −1/7), ×2, 28 cm⁻¹, 3.3 km/s, 3.9 ps, 1.7%; branch 1 at q = (0, 1/9, 0), ×2, 16 cm⁻¹, 2.3 km/s, 7.8 ps, 1.5%; branch 2 at q = (0, 1/9, 0), ×2, 17 cm⁻¹, 2.5 km/s, 6.0 ps, 1.4%; branch 3 at q = (0, 0, 1/7), ×2, 30 cm⁻¹, 3.5 km/s, 2.7 ps, 1.3%. The modes nearest Γ also stand for the longer waves that the mesh misses, so their shares, and those of the lowest frequencies, depend on the mesh. The four-phonon rates are sampled at random, so the lifetime and share of a mode that is scattered mostly that way can be far off.", "It would be 22% higher without four-phonon scattering, the same with one isotope of each element, and the same by relaxation times. Tunnelling between modes gives 72% of it, or 0.82 W/(m K), which is left out of the shares of the heat above. Our own correction for the longest sound waves, which phono3py's mesh samples poorly, gives 4% of the conductivity. In grains of 100 nm, whose walls scatter every phonon, it is 1.13 W/(m K), or 98% as much. That includes 0.83 W/(m K) of tunnelling, which was calculated again with the walls' scattering added to the modes' widths. Of the heat in those grains, tunnelling aside, half is carried below 46 cm⁻¹ and nine tenths below 147, and the lowest three branches carry 77%. With tunnelling, the conductivity within such a grain is 0.86 W/(m K) along a, 0.91 along b and 1.75 along c. Tunnelling isn't calculated again for the mean values without four-phonon scattering and with one isotope of each element, but is held at 0.82 W/(m K).", "By the fitted force constants, the lowest optical mode at Γ is 85 cm⁻¹, with 69% of its kinetic energy on Se and 24% on O (11% on O1); and the lowest mode of the waves that double the cell, at q = (1/2, 0, 1/2), is 50 cm⁻¹, with 59% of its kinetic energy on Se, 31% on O (16% on O2) and 10% on K. A mode can be low because its atoms are heavy, so these shares needn't show which atom is held most loosely.", "At 600 K its phonons are strongly damped. Heat then also shifts their frequencies, which is left out, and can change the value by a third or more. The widths and the four-phonon share may be too high, and the conductivity too low, since the crystal has stiff bonds, with phonons up to 3189 cm⁻¹, and where such bonds swing, as in a molecular ion, this method can overstate four-phonon scattering. Hydrogen's zero-point motion is large, and its effect on the force constants is left out. In our test, r²SCAN gave LiH 1.5 times its measured conductivity, and NaH 3 times a pressed pellet's.", "A separate calculation of its harmonic spectrum, by frozen waves, found no imaginary mode at its own wavevectors."]}, "run_times": {"this_property": ["Drawing of randomly displaced supercells: 2 s on 4 vCPUs (AMD EPYC).", "r²SCAN single point, 50 runs: from 4 s (60 atoms, 6 k-points) to 11 s (60 atoms, 9 k-points) on 16 vCPUs (AMD EPYC), summing to 7.1 min.", "r²SCAN single point, 96 runs: from 11 s (36 atoms, 2×2×2 k-mesh) to 26 s (48 atoms, 2×2×2 k-mesh) on 4 vCPUs (AMD EPYC), summing to 28 min.", "r²SCAN DFPT permittivity and Born charges with their ground state (12 atoms, 60 k-points, further k-points of its own for the field's response): 13 s on 16 vCPUs (AMD EPYC).", "phono3py and FourPhonon, phonon Boltzmann transport with three-phonon scattering and randomly sampled four-phonon processes, after a fit of force constants to given forces (12 atoms, 693 three-phonon q-points): 9.2 min on 16 vCPUs (AMD EPYC).", "Together these used 6.3 vCPU-hours."]}}